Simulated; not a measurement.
{"formula": "SrMgSi", "space_group": "Pnma", "property": "lattice thermal conductivity", "of": {"temperature_K": 600}, "method": {"name": "the phonons' Boltzmann equation with three-phonon, four-phonon and isotope scattering, and wave-like tunnelling between branches, on forces from r²SCAN", "program": "The DFT code, phono3py 4.13 and FourPhonon 1.3, with our own scripts for the force constants", "known_error": "In our test of r²SCAN near 300 K on 44 crystals that are bonded in three dimensions, it lay typically 13% above single crystals' measured values and 50% above polycrystals', and one in ten was off by a factor of 2."}, "notes": ["The crystal is taken as perfectly ordered, and any mixing of its elements on one kind of site, as in a solid solution, would usually lower the conductivity, and greatly if their masses differ widely.", "The conductivity is a mean over directions, for the perfect lattice as it is at 0 K, whether or not that survives to this temperature.", "The force constants were fitted to the forces in 118 randomly displaced supercells, without the long-range forces of Born charges, for which the crystal's gap in r²SCAN is too narrow.", "The strongest bonds set the cubic forces' share, which says little of a loosely held atom.", "The carriers' medians are weighted by the heat that each mode carries, and that of the free path needn't be the product of the other two. These medians follow whichever modes still carry the heat, so more scattering can raise them.", "Branches are counted from the lowest at each wavevector.", "The phonons' mesh has 637 wavevectors, and a listed mode's share of the heat is that of all its equivalent wavevectors together. The modes nearest Γ also stand for the longer waves that the mesh misses, so their shares, and those of the lowest frequencies, depend on the mesh.", "Tunnelling between branches is in the conductivity, and is left out of the shares of the heat and of the medians.", "The grains' walls are taken to scatter every phonon. The values by axis within one grain have the bulk crystal's tunnelling.", "Wavevectors q are in the reciprocal axes of the conventional cell.", "The remaining notes are on the crystal's structure and ground state.", "A real form can lie above another if it is made at high pressure or temperature. DFT can also misrank two forms, as r²SCAN puts rutile above anatase, and hcp Co above bcc."], "caution": "The crystal's structure or ground state is in some doubt; see the notes after the results.", "structure": {"cell": {"a": 7.82, "b": 4.597, "c": 8.476}, "sites": [["Sr", "4c", 0.0139, 0.25, 0.1843], ["Mg", "4c", 0.1427, 0.25, 0.5646], ["Si", "4c", 0.2824, 0.25, 0.8923]], "relaxed_in": "r²SCAN", "starting_structure": "a calculated one from the Materials Project"}, "values": {"conductivity_W_per_m_K": 1.8, "conductivity_by_axis_W_per_m_K": {"a": 1.8, "b": 2.3, "c": 1.4}, "isotopically_pure_conductivity_W_per_m_K": 1.8, "conductivity_in_100_nm_grains_W_per_m_K": 1.4, "conductivity_by_axis_within_one_100_nm_grain_W_per_m_K": {"a": 1.4, "b": 1.7, "c": 1.2}, "frequency_below_which_heat_is_carried_in_100_nm_grains_cm-1": {"50%": 60, "90%": 189}, "percent_of_heat_by_the_lowest_three_branches_in_100_nm_grains": 72, "lattice_thermal_diffusivity_mm2_per_s": 1.1, "isochoric_heat_capacity_MJ_per_m3_K": 1.6, "heat_carriers": {"median_free_path_nm": 22, "median_speed_km_per_s": 3.1, "median_lifetime_ps": 6.3, "percent_of_heat_capacity_that_carries_half_the_heat": 0.7}, "frequency_below_which_heat_is_carried_cm-1": {"50%": 52, "90%": 165}, "percent_of_heat_by_frequency_cm-1": {"0 to 50": 48, "50 to 75": 26, "75 to 100": 11, "100 to 125": 5, "125 to 150": 0, "150 to 175": 2, "175 to 200": 3, "200 to 225": 2, "over 225": 4}, "percent_of_heat_by_branch": {"1": 24, "2": 24, "3": 31, "4": 2, "5": 2, "6": 1, "7 to 36": 17}, "modes_that_carry_the_most_heat": [{"branch": 3, "at": "q = (0, 1/13, 0)", "equivalent_wavevectors": 2, "frequency_cm-1": 31, "speed_km_per_s": 5.4, "lifetime_ps": 35, "percent_of_heat": 4.7}, {"branch": 3, "at": "q = (1/7, 1/13, 0)", "equivalent_wavevectors": 4, "frequency_cm-1": 47, "speed_km_per_s": 5.4, "lifetime_ps": 14, "percent_of_heat": 3.5}, {"branch": 3, "at": "q = (1/7, 1/13, 1/7)", "equivalent_wavevectors": 8, "frequency_cm-1": 55, "speed_km_per_s": 5.2, "lifetime_ps": 7.3, "percent_of_heat": 2.9}, {"branch": 3, "at": "q = (1/7, 0, 0)", "equivalent_wavevectors": 2, "frequency_cm-1": 35, "speed_km_per_s": 5.7, "lifetime_ps": 17, "percent_of_heat": 2.8}, {"branch": 3, "at": "q = (0, 1/13, 1/7)", "equivalent_wavevectors": 4, "frequency_cm-1": 46, "speed_km_per_s": 5.6, "lifetime_ps": 9.5, "percent_of_heat": 2.4}, {"branch": 3, "at": "q = (1/7, 0, 1/7)", "equivalent_wavevectors": 4, "frequency_cm-1": 43, "speed_km_per_s": 5.2, "lifetime_ps": 8.7, "percent_of_heat": 1.9}, {"branch": 2, "at": "q = (1/7, 1/13, 0)", "equivalent_wavevectors": 4, "frequency_cm-1": 30, "speed_km_per_s": 3.4, "lifetime_ps": 18, "percent_of_heat": 1.8}, {"branch": 2, "at": "q = (1/7, 1/13, 1/7)", "equivalent_wavevectors": 8, "frequency_cm-1": 36, "speed_km_per_s": 3.4, "lifetime_ps": 9.9, "percent_of_heat": 1.7}], "heat_capacity_weighted_anharmonic_linewidth_percent_of_frequency": 3.5, "cubic_forces_at_classical_thermal_displacements_percent_of_harmonic": 25, "four_phonon_percent_of_heat_carrying_phonons_scattering": 9, "tunnelling_percent_of_conductivity": 11}, "ground_state": {"method": "r²SCAN", "program": "dft", "energy_above_hull_meV_per_atom": 12, "magnetic_order": "none"}, "notes_on_the_results": {"notes": ["The conductivity would be 10% higher without four-phonon scattering, and unchanged in the relaxation-time approximation.", "Our own correction for the longest sound waves, which phono3py's mesh samples poorly, gives 13% of the conductivity.", "Tunnelling isn't calculated again for the mean values without four-phonon scattering, with one isotope of each element and in grains, but is held at 0.19 W/(m K).", "By the fitted force constants, the lowest optical mode at Γ is 88 cm⁻¹, moving the atoms mostly along c, with 91% of its kinetic energy on Sr; and the lowest mode of the waves that double the cell, at q = (0, 0, 1/2), is 59 cm⁻¹, moving the atoms mostly along a, with 72% of its kinetic energy on Sr, 15% on Mg and 14% on Si.", "A separate calculation of its harmonic spectrum, by frozen waves, found no imaginary mode at its own wavevectors.", "The remaining notes are on the crystal's structure and ground state.", "The crystal lies 12 meV per atom above another structure of this formula, one built by analogy with a form of BaMgSi, in space group P4/nmm.", "In r²SCAN, a gap as narrow as this crystal's is often half the real one, or less."]}, "run_times": {"this_property": ["Drawing of randomly displaced supercells: 2 s on 4 vCPUs (Intel Xeon).", "r²SCAN single point, 122 runs: from 13 s (36 atoms, 18 k-points) to 68 s (36 atoms, 48 k-points) on 16 vCPUs (AMD EPYC), summing to 56 min.", "phono3py and FourPhonon, phonon Boltzmann transport with three-phonon scattering and randomly sampled four-phonon processes, after a fit of force constants to given forces (12 atoms, 637 three-phonon q-points): 2.4 min on 16 vCPUs (Intel Xeon).", "Together these used 16 vCPU-hours."]}}